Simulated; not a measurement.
{"formula": "RbNaZn2P2", "space_group": "P-3m1", "property": "point defect", "of": {"defect": "C on P's site"}, "method": {"name": "r²SCAN supercell at one k-point, searched from several starting structures in PBEsol, corrected for its size, and set against HSE06's band edges", "program": "VASP 6.6.1, with our DFT code for the band edges and the permittivity, and pydefect 0.10.1 for the correction", "known_error": "Twenty-four acceptors' levels were 0.26 eV from measured ones on average, and mostly too deep; formation energies were 0.5 eV off for Schottky and Frenkel pairs, nearly all in halides, and a like calculation of neutral oxygen vacancies was 0.8 eV off."}, "notes": ["Charges from +1 to −1 were calculated, in a supercell of 54 atoms whose images lie 11.9 Å apart. There, at one mean-value k-point, away from Γ, VASP relaxed nine defect structures with PBEsol, and then, with r²SCAN, the best at each charge that the defect held. A relaxation stops, often at its first step in the second functional, once it is predicted to gain under 4 meV more in the first or 8 meV in the second, and that gain is counted. One that runs out of steps may have up to 50 meV left. The size correction (after Kumagai and Oba) uses a static permittivity of 8.8 to 13.1 by axis.", "The remaining notes are on the crystal's structure and ground state.", "The gap in r²SCAN is typically 20 to 30% too narrow, by our tests."], "caution": "Some of these results are doubtful; see the notes after them.", "values": {"host_band_gap_eV": 1.61, "stable_charges": [0, -1], "transition_levels": [{"charges": "0/-1", "above_valence_band_eV": 0.39, "below_conduction_band_eV": 1.22}], "formation_energy_with_fermi_level_at_valence_band_top_eV": {"+1": 3.51, "0": 3.08, "-1": 3.47}, "formation_energy_with_fermi_level_in_mid_gap_eV": 2.66, "growth_for_these_energies": {"favours_the_defect": "most", "chemical_potentials_from_elements_at_0_K_eV": {"C": -0.04, "P": -1.38}, "in_equilibrium_with": ["solid RbZnP (structure by analogy)", "solid RbC₈ from the Materials Project", "solid NaZn₁₃ from the Materials Project", "solid Na₁₁Zn₂P₅ (structure by analogy)"]}, "unpaired_electrons": {"0": 1, "-1": 0}, "capture_of_a_carrier": {"charge_before": 0, "captures": "electron", "zero_phonon_line_eV": 1.22, "relaxation_energy_eV": 0.3, "mean_phonon_energy_meV": 26, "huang_rhys_factor": 11.6, "classical_barrier_to_nonradiative_capture_eV": 0.71, "emission_peak_if_radiative_eV": 0.92, "emission_width_at_300_K_eV": 0.31}}, "structure": {"cell": {"a": 4.046, "c": 9.678}, "sites": [["Rb", "1a", 0, 0, 0], ["Na", "1b", 0, 0, 0.5], ["Zn", "2d", "1/3", "2/3", 0.2854], ["P", "2d", "1/3", "2/3", 0.7206]], "relaxed_in": "r²SCAN", "starting_structure": "a calculated one from the Open Quantum Materials Database"}, "ground_state": {"method": "r²SCAN", "program": "our DFT code", "energy_above_hull_meV_per_atom": 0, "magnetic_order": "none"}, "notes_on_the_results": {"notes": ["Aligned by the mean electrostatic potential, HSE06's valence-band top lies 0.30 eV below r²SCAN's, and its conduction-band bottom level with r²SCAN's, whose gap is 1.31 eV with the supercell's settings. Unless it is said below, a deep level stays put while those edges move, so its depth changes by that edge's shift.", "No positive state was found to be stable in the gap (though the crossing (+1/0) lies only 0.43 eV inside the valence band).", "At a charge of −1, it has 3 Zn at 1.99 Å and 3 Na at 3.07 to 3.11 Å, where P had 3 Zn at 2.34 Å and 3 Na at 3.16 Å. At a charge of 0, with one unpaired electron and 72% of the atoms' spin on one C, it has 3 Zn at 2.07 Å and 3 Na at 3.17 Å, where P had 3 Zn at 2.34 Å and 3 Na at 3.16 Å.", "At a charge of 0 the defect can capture an electron from the conduction-band bottom, which frees 1.22 eV. The atoms then move, by 2.2 amu^½ Å in mass-weighted distance, and give 0.30 eV to phonons, so the emission peaks at 0.92 eV. Of that relaxation, 0.11 eV is the correction for the cell's size, mostly for the ions' polarisation beyond it. The motion and its forces are only those within the cell. By the forces that set off that motion, the phonons' mean energy is 26 meV, and so the Huang–Rhys factor is 12. That makes the band 0.21 eV wide at half its height in the cold, and 0.31 eV at 300 K. The two states' parabolas cross 0.71 eV up, which is the classical barrier to capture without light. Any error in HSE06's gap passes into these energies. Stiff modes rule the phonons' mean energy, so the Huang–Rhys factor is a lower bound. In our tests in GaN, this method's emission peaks were 0.15 to 0.9 eV too low.", "At a charge of +1, where it isn't stable, the last carriers may be the band's own, which only so small a cell holds near the defect. Only the nearest neighbours are listed, so longer bonds may be left out."]}, "run_times": {"this_property": ["Our DFT code, r²SCAN single point (6 atoms, 72 k-points): 6 s on 4 vCPUs (Intel Xeon).", "Our DFT code, HSE06 single point with band energies (6 atoms, 144 k-points, bands at 4 k-points): 75 s on 16 vCPUs (Intel Xeon).", "Our DFT code, r²SCAN single point with band energies (6 atoms, 144 k-points, bands at 4 k-points): 6 s on 4 vCPUs (Intel Xeon).", "Our DFT code, r²SCAN DFPT Γ-point phonons, permittivity and Born charges with their ground state (6 atoms, 243 k-points, 576-point k-mesh for the density and further k-points of its own for the field's response): 56 s on 16 vCPUs (Intel Xeon).", "pydefect, finite-size charge corrections, 17 runs: 1 to 4 s each on 4 vCPUs (AMD EPYC), summing to 45 s.", "Its runs, timed or not, include those on the perfect crystal, and any on an element, but not those behind its hull of competing phases."]}}